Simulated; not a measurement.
{"formula": "Cr2ZrSbO8", "space_group": "Cmmm", "property": "Bader charges", "method": {"name": "r²SCAN+U (U = 1 eV on Cr), with Bader's analysis of the density", "program": "our DFT code", "known_error": "In our tests on over 100 crystals, our DFT code's and VASP's mean charges of an element differed by 0.01 e in the median, and by about 0.3 e at most, in perchlorates, where our DFT code's match a calculation with all the electrons."}, "notes": ["Sites are numbered by element in the order of the structure's list, and are given only where an element's atoms differ by 0.05 e or more.", "A Bader charge is not an oxidation state: in a salt it's usually smaller, and in an alloy it also counts how the atoms share the space.", "Our own script averages the atoms' charges, and gives any maximum of the density on a bond between two like atoms of a non-metal or metalloid to those atoms.", "Electrons between the atoms, as in an electride, count as an atom's unless the density has a maximum there.", "The values leave out spin–orbit coupling.", "The remaining notes are on the crystal's structure and ground state.", "r²SCAN+U can choose the wrong magnetic order, or give one to a crystal that really has none."], "caution": "The crystal's structure or ground state is in some doubt; see the notes after the results.", "values": {"mean_charges_e": {"Cr": 2.02, "Zr": 2.72, "Sb": 3.1, "O": -1.23}, "charges_of_unlike_sites_e": {"O1": -1.18, "O2": -1.2, "O3": -1.27}, "mean_basin_volumes_Å3": {"Cr": 7.5, "Zr": 9.8, "Sb": 8.8, "O": 12.3}}, "structure": {"cell": {"a": 6.519, "b": 6.518, "c": 6.215}, "sites": [["Cr", "4k", 0, 0, 0.25], ["Zr", "2b", 0.5, 0, 0], ["Sb", "2c", 0.5, 0, 0.5], ["O", "4g", 0.1821, 0, 0], ["O", "4h", 0.1932, 0, 0.5], ["O", "8n", 0, 0.2993, 0.2608]], "relaxed_in": "r²SCAN+U (U = 1 eV on Cr)", "starting_structure": "a calculated one from the Alexandria database"}, "ground_state": {"method": "r²SCAN+U", "program": "our DFT code", "energy_above_hull_meV_per_atom": 90, "magnetic_order": "ferromagnetic"}, "notes_on_the_results": {"notes": ["The remaining notes are on the crystal's structure and ground state.", "The ground state's Fermi level lies about 0.6 eV below a gap of about 1.3 eV, with 1 hole between them for every 12 atoms.", "The crystal comes out as a metal with its U, which suits insulators: a U favours moments, and an order of charges or orbitals that would open a gap can be missed."]}, "run_times": {"this_property": ["Our DFT code, r²SCAN+U single point with Bader charges (12 atoms, 768 k-points, spin-polarised): 40 s on 16 vCPUs (AMD EPYC)."]}}